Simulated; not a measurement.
{"formula": "Zn3(BO3)(PO4)", "space_group": "Cm", "property": "orbital make-up of the electronic states", "method": {"name": "r²SCAN, with Löwdin's projections of the states", "program": "our DFT code", "known_error": "In our tests on 61 crystals, our DFT code and VASP agreed within 0.05 eV on a centre and 1 point on a share nine times in ten, but another choice of orbitals often changes a share by 10 to 60% of itself, and typically moves a centre by 0.1 eV, or by 0.3 for an early metal's d and 0.7 for a metal's p."}, "notes": ["Our DFT code projects the states on free atoms' orbitals, made orthogonal by Löwdin's method, and our own script averages over energy, so counts and shares are approximate.", "A shell's centre is the mean energy of the middle 80% of its filled states, over all its element's atoms, and its marks are the means around their 10% and 90% points. Its count includes its share of the bonds, so a formally empty shell has one too.", "What a shell has below the lowest energy that is counted, as in the 2s bands of N, O and F, is left out, so its count can be short.", "In our tests against measurement (in arXiv:1505.05245 and arXiv:2007.11150), r²SCAN put the d states of Zn and Cd 1.6 to 3.2 eV too high.", "Energies are from the valence-band top, and states are counted down to −12 eV, or −17 for Zn 3d. A shell may have gaps between its marks, so its centre is a mean and needn't be a level. Weight in a distant band can pull a mark far out, and the centre too.", "The shares of the highest filled and the lowest empty state are means over any states that are degenerate with them. Those within 0.3 eV can differ, since a flatter band nearby can outweigh that state.", "The remaining notes are on the crystal's structure and ground state.", "The gap in r²SCAN is typically 20 to 30% too narrow, by our tests."], "caution": "Some of these results are doubtful; see the notes after them.", "values": {"filled_shells": {"Zn 3d": {"electrons_per_atom": 9.9, "centre_eV": -4.2, "lower_mark_eV": -5.6, "upper_mark_eV": -2.2}, "B 2p": {"electrons_per_atom": 1.0, "centre_eV": -4.65, "lower_mark_eV": -6.5, "upper_mark_eV": -2.2}, "P 3p": {"electrons_per_atom": 1.0, "centre_eV": -5.42, "lower_mark_eV": -6.9, "upper_mark_eV": -2.5}, "O 2p": {"electrons_per_atom": 5.2, "centre_eV": -3.26, "lower_mark_eV": -6.8, "upper_mark_eV": -0.7}}, "shares_within_0.3_eV_of_the_valence_band_top_percent": {"O 2p": 80, "Zn 3d": 17, "the rest": 2}, "shares_within_0.3_eV_of_the_conduction_band_bottom_percent": {"O 2p": 4, "the rest": 95}, "shares_of_the_highest_filled_state_percent": {"O 2p": 81, "Zn 3d": 17, "the rest": 2}, "shares_of_the_lowest_empty_state_percent": {"O 2p": 2, "the rest": 97}}, "structure": {"cell": {"a": 9.728, "b": 12.738, "c": 4.891, "beta": 119.86}, "sites": [["Zn", "4b", 0, 0.1089, 0], ["Zn", "4b", 0.02, 0.363, 0.9975], ["Zn", "4b", 0.1911, 0.2493, 0.6926], ["B", "4b", 0.3603, 0.287, 0.3623], ["P", "2a", 0.1953, 0, 0.6936], ["P", "2a", 0.6498, 0, 0.6012], ["O", "2a", 0.0482, 0, 0.3604], ["O", "2a", 0.1471, 0, 0.9499], ["O", "2a", 0.5679, 0, 0.2373], ["O", "2a", 0.8303, 0, 0.7387], ["O", "4b", 0.0997, 0.4003, 0.7033], ["O", "4b", 0.2087, 0.2825, 0.3156], ["O", "4b", 0.2919, 0.1005, 0.7287], ["O", "4b", 0.3864, 0.2799, 0.1092], ["O", "4b", 0.4887, 0.294, 0.6639]], "relaxed_in": "r²SCAN", "starting_structure": "a measured one from the Crystallography Open Database"}, "ground_state": {"method": "r²SCAN", "program": "our DFT code", "energy_above_hull_meV_per_atom": 5, "magnetic_order": "none"}, "notes_on_the_results": {"notes": ["The rest of the states lies in shells that aren't named, such as most elements' outer s, or in no orbital, as between the atoms. At the conduction-band bottom it is so large that the named shells are a poor description. Most metals' empty p shells aren't projected on, so their neighbours' counts and shares take in part of that weight."]}, "run_times": {"this_property": ["Our DFT code, r²SCAN single point with density of states (24 atoms, 96 k-points, 832-point k-mesh for the density of states): 2.8 min on 16 vCPUs (Intel Xeon)."]}}